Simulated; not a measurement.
{"formula": "IrPdGa2", "space_group": "P4/mmm", "property": "Mössbauer parameters", "of": {"nucleus": "193Ir"}, "method": {"name": "r²SCAN", "program": "dft", "known_error": "These runs use's own PAW data, which differ from the ground state's."}, "notes": ["Spin–orbit coupling is left out, which can move the gradients at and beside Ir. In our tests it moved some heavy elements' by next to nothing, and Bi's in Bi₂Se₃ by over half."], "structure": {"cell": {"a": 2.902, "c": 6.768}, "sites": [["Ir", "1a", 0, 0, 0], ["Pd", "1b", 0, 0, 0.5], ["Ga", "2h", 0.5, 0.5, 0.2416]], "relaxed_in": "r²SCAN", "starting_structure": "a calculated one from the Alexandria database"}, "values": {"sites": {"Ir": {"isomer_shift_mm_per_s": -0.81, "quadrupole_splitting_mm_per_s": 1.73, "Vzz_1e21_V_per_m2": 11.2, "asymmetry": 0, "Vzz_axis": "along c"}}}, "ground_state": {"method": "r²SCAN", "program": "dft", "energy_above_hull_meV_per_atom": 46, "magnetic_order": "none"}, "notes_on_the_results": {"notes": ["The parameters are for atoms at rest. Velocities are for the γ ray of 73 keV. The splitting has the sign of eQVzz, for the ground level's tabulated quadrupole moment Q of +751 mb (Stone, IAEA, INDC(NDS)-0833, 2021).", "By Löwdin's projections in the DFT code, Ir's d orbitals hold 8.12 electrons, and dxy + dx²−y² − (dxz + dyz)/2 − dz² is −0.13, with z along the axis of Vzz. These counts move charge from anions to cations, so they compare only between sites with like neighbours, and to about 0.03 electron. A positive imbalance makes Vzz more positive, but uneven p orbitals, which aren't counted, often outweigh it.", "The isomer shift is against Ir metal, from the density at the nucleus by a straight line that is fitted to the measured shifts of 7 sites. So few sites make the known error itself unsure, and five of them are complex ions, which we calculated in salts of our own choice."]}, "run_times": {"this_property": ["r²SCAN single point with electric field gradients (4 atoms, 17,248 k-points): 92 s on 4 vCPUs (Intel Xeon).", "r²SCAN single point with electric field gradients on a coarser k-mesh as a check (4 atoms, 7,056 k-points): 16 s on 4 vCPUs (Intel Xeon).", "r²SCAN single point (4 atoms, 3,584 k-points): 20 s on 4 vCPUs (AMD EPYC).", "Together these used 8.5 vCPU-minutes."]}}